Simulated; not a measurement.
{"fragment": "cyclo[C(CH3)CH2CH2CH2CHCH]", "formula": "C7H11", "face": "Mo(110)", "about": "Part of a network of reactions for the thermal atomic layer deposition of Mo on itself. The slab was cut from the crystal at rev-vdW-DF2's lattice (a = 3.149 Å), and is 6.7 Å thick, with its lowest 50% of atoms held. In rev-vdW-DF2's tests of this slab with Cl, CO and an adatom, a finer k-mesh than the energies' moved an energy of adsorption by up to 0.03 eV (1.5%), a wider cell (where the site was the same) by 0.02 eV (0.8%), and more held layers by 0.02 eV (0.9%), where the percentages are of those energies' mean size. ", "method": "Plane-wave PAW DFT. rev-vdW-DF2 made the structures and vibrations, from starts that learned potentials proposed, and r²SCAN+rVV10, optB88-vdW and RPBE are single points on those structures. optB88-vdW is close kin to rev-vdW-DF2, so their agreement shows little, and RPBE has no dispersion, so it binds large fragments too weakly. A star marks what is adsorbed. Each fragment is alone in its cell on a clean face, where a film that grows is crowded and rough. Energies are electronic, with no zero-point energy unless they say so. The slab is Mo64, with its lowest 32 atoms held, in a cell of 1.12 nm² by 25 Å, with a dipole correction. Its k-mesh is 2×2 shifted for structures and 3×3 for energies, which are extrapolated from a Gaussian smearing of 0.2 eV. Each energy had a search for lower electronic states. rev-vdW-DF2's also tested for a magnet, and the other methods have spin only where it found one. Free molecules and solids were relaxed in rev-vdW-DF2 too, in cells and meshes of their own, and each method has one cutoff for them and the slab. Atoms count as bonded within 1.22 times the sum of their covalent radii plus 0.1 Å, and hollows of different stacking aren't told apart. Wavenumbers are with the slab held still, so by the reduced mass the stretch of a bond to one of its atoms is too low, by up to about half where that atom is much the lighter.", "search": "The learned potential PET-MAD relaxed 112 starts, which were made by docking it at random sites. It then tried 96 changes to the lowest. Another learned potential relaxed 144 more starts. DFT relaxed 5 of the proposed structures.", "known_errors": ["Against 9 binding energies of H, O and small molecules on Ru, Rh and Ir, derived from measurements, the mean absolute error was 0.33 eV (29% of the mean size) in rev-vdW-DF2, 0.49 (43%) in r²SCAN+rVV10, 0.33 (29%) in optB88-vdW and 0.29 (25%) in RPBE. In rev-vdW-DF2, all of them were too strong. RPBE's error is mostly that of NH₃ and two alkanes, which it binds too weakly or not at all. In rev-vdW-DF2, 7 differences between them of over 0.2 eV (0.61 on average) were 25% off, and 100% had the right sign. So rev-vdW-DF2 missed our pass mark (0.2 eV and 25%, with differences under 50% off and 85% right in sign). Trends between faces are barely tested. No measured case had a halogen, a precursor or a large ligand, or was on Mo or a compound.", "A random 75 early fragments were searched again, about three times as hard and from another seed. In rev-vdW-DF2 that found a state over 0.1 eV lower (3% of a mean formation energy) in 6 of them, by at most 0.8 eV. The larger ones among them had had about 50 to 65 starts on PET-MAD, where later ones have 112."], "first_starts_that_became_something_else_on_PET-MAD": {"cyclo[C(CH3)CCHCH2CH2CH2]* + H*": 11, "cyclo[C(CH3)CH2CH2CH2CCH]* + H*": 2, "cyclo[C(CH3)CHCH2CH2CHCH]* + H*": 1, "[CH3][C]12[CH][CH]1[CH2][CH2][CH2]2*": 1, "others": 1}, "formation_energy_eV": {"reaction": "7 CH4(g) → cyclo[C(CH3)CH2CH2CH2CHCH]* + 8.5 H2(g)", "rev-vdW-DF2": 4.31, "r²SCAN+rVV10": 4.86, "optB88-vdW": 4.41, "RPBE": 7.05, "range": "2.74 eV, 53% of their mean size (0.55 eV without RPBE)", "signs": "agree"}, "in_rev-vdW-DF2": {"bonded": "H to 1 Mo (×2); C to 1 Mo; C to 2 Mo (×2)", "bonds_to_the_slab_Å": {"H3–Mo(s)": [2.13], "C5–Mo(s)": [2.45], "C6–Mo(s)": [2.16, 2.6], "C8–Mo(s)": [2.31, 2.42], "H9–Mo(s)": [2.1]}, "own_bonds_Å": {"C1–C5": 1.52, "C5–C6": 1.47, "C6–C8": 1.47, "C8–C10": 1.53, "C10–C13": 1.53, "C5–C16": 1.53, "C13–C16": 1.52}, "bader_charge_e": -0.86, "bader_charges_e": {"C1": -0.02, "C5": -0.21, "C6": -0.29, "C8": -0.31, "C10": 0.04, "C13": 0.05, "C16": 0.05}, "work_function_eV": {"clean": 4.84, "with_it": 3.94}, "d_band_centre_of_the_bonded_atoms_when_clean_eV": -0.21, "largest_move_of_a_slab_atom_Å": 0.13, "wavenumbers_cm-1": "71 91 111 180 190 202 299 312 324 369 410 444 478 565 605 716 807 817 832 871 901 944 976 998 1013 1038 1078 1094 1137 1150 1167 1222 1228 1248 1306 1317 1321 1328 1374 1380 1409 1418 1481 2560 2619 2650 2691 2831 2843 2860 2883 2935 2964 3005", "poses_and_their_eV_above_it_on_the_structures_mesh": [["H to 1 Mo (×2); C to 1 Mo; C to 2 Mo (×2)", 0.0], ["C to 1 Mo; H to 1 Mo (×2); C to 2 Mo (×2); C to 3 Mo", 0.05], ["C to 1 Mo (×4); C to 3 Mo; H to 1 Mo (×3)", 0.06], ["C to 2 Mo; C to 1 Mo (×3); C to 3 Mo; H to 1 Mo (×2)", 0.11], ["C to 2 Mo (×2); C to 1 Mo (×2); H to 1 Mo (×2)", 0.21]], "structure_Å": "C1 0.00 0.00 2.69; H2 -0.54 0.95 2.75; H3 0.94 0.15 2.08; H4 0.44 -0.21 3.69; C5 -0.87 -1.18 2.28; C6 -0.09 -2.40 2.02; H7 1.01 -2.42 2.25; C8 -0.83 -3.67 1.97; H9 -0.11 -4.54 2.08; C10 -2.01 -3.85 2.92; H11 -1.61 -4.14 3.92; H12 -2.65 -4.70 2.60; C13 -2.86 -2.60 3.08; H14 -3.53 -2.48 2.19; H15 -3.57 -2.71 3.92; C16 -2.04 -1.33 3.25; H17 -1.60 -1.33 4.28; H18 -2.70 -0.44 3.20; Mo(s) 0.68 0.25 -0.04; Mo(s) -1.11 -2.31 0.12; Mo(s) 1.60 -2.39 0.05; Mo(s) -0.20 -4.93 0.01"}, "run_times": ["a search for a fragment's poses with the learned potential PET-MAD (82 atoms): 912 s on 16 vCPUs (AMD EPYC).", "relaxations with a learned potential, and not DFT (82 atoms): 21 s on one shared H100.", "rev-vdW-DF2 relaxation of a slab, 6 runs (64 to 82 atoms): 29 to 312 s each on 16 vCPUs (AMD EPYC, Intel Xeon).", "rev-vdW-DF2 single point on a slab, with a search for lower electronic states, 4 runs (64 to 82 atoms): 20 to 516 s each on 16 vCPUs (AMD EPYC).", "r²SCAN+rVV10 single point on a slab, with a search for lower electronic states, 2 runs (64 to 82 atoms): 166 to 227 s each on 16 vCPUs (AMD EPYC).", "optB88-vdW single point on a slab, with a search for lower electronic states, 2 runs (64 to 82 atoms): 41 to 76 s each on 16 vCPUs (AMD EPYC).", "RPBE single point on a slab, with a search for lower electronic states, 2 runs (64 to 82 atoms): 45 to 74 s each on 16 vCPUs (AMD EPYC).", "rev-vdW-DF2 force constants of an adsorbate by finite differences in the DFT code, 3 runs (82 atoms): 802 to 839 s each on 16 vCPUs (AMD EPYC)."]}